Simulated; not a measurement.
{"formula": "Bi2Ti4O11", "space_group": "C2/c", "property": "surface energy and band edges", "of": {"face": "(2 0 -1)", "termination": "O (out of BiTiO2), with BiTiO (out of BiTiO2) at 0.46 Å and O at 1.17 Å beneath it as cut"}, "method": {"name": "r²SCAN on a slab, with HSE06 for the band edges that are marked so", "program": "dft", "known_error": "In our tests on ten faces, ionisation energies were on average 0.4 eV off in HSE06 and 0.8 in r²SCAN, and up to 1.1 and 1.7 too low (MgO), and seven faces' affinities 0.3 and 0.4 eV off on average, and up to 0.9 and 1.2; the surface energy is untested."}, "notes": ["The band edges are the crystal's own, and leave out the face's states in the gap.", "The cut isn't flat, but goes round some atoms.", "The slab is bare and stoichiometric. A learned potential (PET-OMat) chose its cut and starting positions, from which r²SCAN relaxed it, with its middle held. A reconstruction may have been missed."], "values": {"surface_energy_J_per_m2": 0.96, "ionisation_energy_eV": 6.28, "electron_affinity_eV": 3.72, "ionisation_energy_hse06_eV": 6.87, "electron_affinity_hse06_eV": 3.27, "gap_at_face_eV": 2.28, "filled_surface_states_above_valence_top_eV": 0.28, "tensile_surface_stress_averaged_over_directions_N_per_m": 2.2, "outer_atoms_move_out_from_slab_middle_A": {"O": 0.05}}, "structure": {"cell": {"a": 14.673, "b": 3.805, "c": 15, "beta": 93.01}, "sites": [["Bi", "8f", 0.1788, 0.1717, 0.3197], ["Ti", "8f", 0.0522, 0.2508, 0.6403], ["Ti", "8f", 0.1464, 0.26, 0.0171], ["O", "4e", 0, 0.7718, 0.25], ["O", "8f", 0.054, 0.2496, 0.9254], ["O", "8f", 0.0786, 0.2519, 0.1285], ["O", "8f", 0.1376, 0.2469, 0.5345], ["O", "8f", 0.1839, 0.259, 0.7228], ["O", "8f", 0.2308, 0.2335, 0.9171]], "relaxed_in": "r²SCAN", "starting_structure": "a measured one from the Crystallography Open Database", "slab": {"atoms": 102, "thickness_A": 20.2, "surface_cell": {"a": 3.8, "b": 16.46, "gamma": 83.4}}}, "ground_state": {"method": "r²SCAN", "program": "dft", "energy_above_hull_meV_per_atom": 0, "magnetic_order": "none"}, "notes_on_the_results": {"notes": ["The cut breaks 12.9 Ti–O (1.99 to 2.24 Å) bonds per nm², besides 3.2 Bi–O (2.96 Å) contacts, for the two new faces together.", "The values leave out spin–orbit coupling, which takes the crystal's gap from 2.56 to 2.55 eV, and can move both band edges.", "The remaining notes are on the crystal's structure and ground state.", "Without spin–orbit coupling, a wide gap in r²SCAN of an oxide of Bi is typically within about 10% of the measured edge of absorption."]}, "run_times": {"this_property": ["The learned potential PET-OMat, first guess at the structure, which DFT may not use (34 atoms): 8 s on 4 vCPUs (Intel Xeon).", "The learned potential PET-OMat, screening and relaxations of candidate slabs, 4 runs: from 2.5 min (at most 128 atoms, 1 face) to 6.7 min (at most 128 atoms, 12 faces) on 16 vCPUs, summing to 16 min.", "r²SCAN relaxation in a fixed cell, 5 runs (cell with vacuum): from 58 s (102 atoms, 5 k-points, 8 steps) to 1.7 min (102 atoms, 10 k-points, 7 steps) on 16 vCPUs, summing to 6.7 min.", "r²SCAN single point, 10 runs: from 14 s (34 atoms, 42 k-points) to 62 s (102 atoms, 12 k-points, cell with vacuum) on 16 vCPUs (AMD EPYC), summing to 5.2 min.", "r²SCAN single point with band energies, 2 runs (102 atoms, 12 k-points, bands at 26 k-points, cell with vacuum): 1.9 to 2.1 min each on 16 vCPUs (AMD EPYC).", "r²SCAN single point with band energies, 2 runs (34 atoms, bands at 1 k-point): 16 s (20 k-points) and 18 s (24 k-points) on 4 vCPUs (AMD EPYC).", "HSE06 single point with band energies (34 atoms, 24 k-points, bands at 3 k-points): 62 s on 16 vCPUs (AMD EPYC).", "HSE06 single point, 2 runs (68 atoms, 4 k-points, cell with vacuum): 64 to 84 min each on 16 vCPUs (AMD EPYC).", "Together these used 48 vCPU-hours.", "These runs were for 3 cuts of its faces together."]}}